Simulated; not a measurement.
{"title": "H₂ breaking the Si–O back bond of (*O)₂SiF₂, on α-quartz SiO₂(0001) with 9.7 geminal silanols per nm²", "sort": "cleavage of a back bond", "process": "chemical etching, by neutral molecules or atoms in a vacuum, with no ions, light or solvent", "equation": "(*O)₂SiF₂ + H₂(g) → (*O)SiHF₂ + *OH", "notation": "A star marks an atom that is bound to the rest of the solid, a dot a dangling bond, and (g) one molecule or atom in the gas.", "surface": "α-quartz SiO₂(0001) with 9.7 geminal silanols per nm². On the reacting Si atom, F and F took the place of OH and OH.", "molecules": ["H₂, hydrogen"], "series": [{"series": "A molecule breaks one of a surface atom's bonds (the proton's relay: none; the surface: α-quartz SiO₂(0001) with 9.7 geminal silanols per nm²; the site: 1; the bond: to *O (a back bond); the atom's end groups: F₂; the atom's bonds to the solid: 2)", "what_changes": "the etchant", "here": "H₂"}, {"series": "A molecule breaks one of a surface atom's bonds (the etchant: H₂; the proton's relay: none; the surface: α-quartz SiO₂(0001) with 9.7 geminal silanols per nm²; the site: 1; the atom's end groups at first: F₂; the kind of bond: one to the solid; the earlier steps' gas: HF)", "what_changes": "the number of earlier steps on that atom", "here": "0, (*O)₂SiF₂, bond to *O (a back bond)"}], "method": {"slab": "The slab was cut from the bulk crystal, with five planes of Si. Its lowest layers are held at the bulk's places, and their cut bonds are capped with OH. Its top was annealed with the learned potential PET-MAD-S 1.6, and r²SCAN+rVV10 then chose among several forms. For this record DFT relaxed all but the 56 held atoms of the slab's 145 (Si₃₅H₂₆O₈₂F₂), in a periodic cell of 12.88 by 12.88 Å at 120° (1.44 nm²) that is 25 Å high. The cell's sides and the held atoms' places were set beforehand, with our DFT code, another plane-wave PAW code.", "dft": "Plane-wave PAW DFT in VASP 6.6.1, with a cutoff of 500 eV, the Γ point alone, Gaussian smearing of 0.01 eV and a dipole correction. Each gas is one molecule in a box, at the same cutoff. The PAW datasets are VASP's F_GW_new, H_GW, O_GW_new and Si, whose projectors are applied in real space on slabs. Structures were converged on r²SCAN+rVV10's own forces, to 0.03 eV/Å unless a doubt says otherwise, by our optimiser, in which a learned potential only chooses the next point. Each energy is then a single point from a fresh start, with its total moment held at a whole number. Where a closed shell on a slab had orbitals that polarise easily, or a narrow gap, a start with opposed moments was tried too, and a triplet if that won, if the gap was narrow or, in r²SCAN+rVV10, if one atom had filled and empty levels close together. A molecule with a small gap was tried at other total moments. Other methods began from r²SCAN+rVV10's moments, and on a slab kept an open shell's total. The lowest state is given, and that search can miss a lower one. The values in HSE06-D3(BJ), rev-vdW-DF2 and RPBE are such single points on r²SCAN+rVV10's structures, and not those methods' own minima or saddles. RPBE has no dispersion term, so can put a state that dispersion binds, as it does a large adsorbed molecule, far too high. Short launches in RPBE start each run, seed its spins, and print the charges of r²SCAN+rVV10's orbitals, which they then hold still. Their energies and forces, of which VASP can warn, aren't used. HSE06's exact exchange is on VASP's coarser grid (PRECFOCK = Fast), which by an estimate puts about 1% of such cases off by 0.02 to 0.05 eV, or over 10% of a small value.", "search": "Paths were searched with the potential PET-MAD (PET-MAD-S 1.6, learned from r²SCAN without spin), with D3(BJ) added. From 2 choices of reacting atoms it relaxed 179 poses with the bonds half made, tried to climb from 26 of them to saddles, and drove the bonds from 16 other starts, and found 41 paths, repeats included. 8 of the lowest paths were then tried in DFT. The record gives one that runs downhill from the gas if there is one, and otherwise the lowest, preferring those without side reactions. Each saddle has a negative curvature in DFT, and was followed down on both sides. A lower path, or another reaction altogether, may exist. Any barrier between the gas and the path's start wasn't searched for in DFT. Beside those counts, a second search from 40 new starts, with another learned potential, offered DFT two further paths. The path that is given came from it. The lowest product was also sought by a second search, from new starts.", "clusters": "A value “on a cluster” is the slab's in HSE06-D3(BJ), plus the named method's less HSE06-D3(BJ)'s on H6F2O2Si2, which is cut from each structure around the reacting atoms, with H on its 4 cut bonds. A gas is its own cluster. Those runs are PySCF's, all-electron and scalar-relativistic (X2C), with density fitting and no counterpoise correction. The functionals are in x2c-TZVPPall with added diffuse functions, and the VV10 and rVV10 terms are evaluated on densities that were converged without them. CCSD(T) is on restricted Hartree–Fock orbitals in x2c-TZVPPall, with a frozen core, and without the empty natural orbitals that MP2 and HSE06 hardly fill. MP2 adds those orbitals and the step to x2c-QZVPPall with diffuse functions, without extrapolating. Whatever the cluster leaves out, such as most of a molecule's binding by dispersion, stays the hybrid's. As a test of the cut, the change from r²SCAN+rVV10 to HSE06-D3(BJ) in the barrier differs by 0.00 eV between cluster and slab, or 0% of that value. In six steps of deposition, ωB97M-V's values on a cluster lay a mean 0.07 eV (6%) from its values on the whole slab in our DFT code, mostly binding more, and 0.19 eV (25%) for one adsorption.", "zero_point_terms": "They are harmonic, from the vibrations of 8 atoms at and around the reacting bonds, with all the others held. DFT's are from central differences of 0.03 Å, which soften the turning of an X–H, so that a free H₂'s or HF's reads up to about 200i cm⁻¹. "}, "known_errors": ["Where 17 saddles from the same search were set against experiments, mostly for small molecules on silicon and metals, r²SCAN+rVV10's energy from the gas was off by 0.38 eV on average (70% of their mean size), and too low in 16. Against seven measured activation energies of eliminations from silanes, halodisilanes and germanes in the gas, r²SCAN+rVV10 with zero-point terms was off by 0.18 eV on average (8%), and missed our mark on the changes between like reactions (0.28 eV off, or about 100% of their mean size). On those molecules ωB97M-V (7%) and CCSD(T) (5%) met our marks. The highest step of one atom's removal didn't predict the measured activation energies of eight whole etches of Si and SiO₂, and missed our mark. Three of those, all by halogens or their atoms, had a stage for which no path to a stable product was found, and the other five were off by 0.8 eV on average (about 80%). These checks, and any counts of repeated searches, are from calculations in our DFT code, another code. The quickest 26 of 28 steps that were searched afresh in both codes had the same sort of outcome, though in one a search found only a part of the path. Their r²SCAN+rVV10 barriers and other energies differed by a mean 0.018 eV (under 2%), and by at most 0.05 eV but for two reaction energies (0.13 and 0.28 eV), whose searches probably found different products. The other 2 weren't compared.", "In a random 44 steps with a whole barrier, a harder search from another seed moved that by a mean 0.04 eV (3%), and lowered no highest saddle by over 0.05 eV, but in two it found only a barrier 0.3 or 0.5 eV (5 or 48%) higher. Of eight with a partial or stray path, it lowered one by 1.05 eV (75% of those barriers' mean). Of 11 with no barrier, it gave a saddle in one. ", "Energies are electronic ones, extrapolated to no smearing, with no zero-point, thermal or entropy terms and no spin–orbit coupling. They hold for this slab and coverage, and the slab's size wasn't varied for this case."], "doubts": ["Some of these results are doubtful; see the notes after them."], "reacting_bonds": {"mechanism_searched": "The reacting Si atom gains H, and the O atom from which it parts gains H.", "site_and_mechanism": "directly", "bonds_to_form": ["Si85–H146", "O77–H147"], "bonds_to_break": ["H146–H147", "Si85–O77"]}, "outcome": "One saddle was found on the path.", "values": [{"quantity": "barrier", "definition": "The energy of the saddle less that of the adsorbed complex. The path itself starts 0.64 eV above the latter, and no barrier between those two was calculated.", "eV": {"r²SCAN+rVV10": 2.49, "CCSD(T) on a cluster": 2.79, "HSE06-D3(BJ)": 2.5, "rev-vdW-DF2": 2.43, "RPBE": 2.55, "ωB97M-V on a cluster": 2.65}, "agreement": "The slab's 3 methods with dispersion span 0.07 eV, or 3% of r²SCAN+rVV10's value.", "zero_point_term_to_add_eV": {"r²SCAN+rVV10": 0.05}}, {"quantity": "saddle's energy from the gas", "definition": "The energy of the saddle less that of the reactants apart. It's negative where the saddle lies below the gas's level.", "eV": {"r²SCAN+rVV10": 2.41, "CCSD(T) on a cluster": 2.7, "HSE06-D3(BJ)": 2.41, "rev-vdW-DF2": 2.35, "RPBE": 2.57, "ωB97M-V on a cluster": 2.56}, "agreement": "The slab's 3 methods with dispersion agree on the sign, and span 0.06 eV, or 2% of r²SCAN+rVV10's value. RPBE, without dispersion, has the same sign as r²SCAN+rVV10.", "zero_point_term_to_add_eV": {"r²SCAN+rVV10": 0.11}}, {"quantity": "reverse barrier", "definition": "The energy of the saddle less that of the path's end.", "eV": {"r²SCAN+rVV10": 1.4, "CCSD(T) on a cluster": 1.6, "HSE06-D3(BJ)": 1.44, "rev-vdW-DF2": 1.36, "RPBE": 1.35, "ωB97M-V on a cluster": 1.56}, "agreement": "The slab's 3 methods with dispersion span 0.08 eV, or 6% of r²SCAN+rVV10's value.", "zero_point_term_to_add_eV": {"r²SCAN+rVV10": -0.12}}, {"quantity": "adsorption energy", "definition": "The energy of the adsorbed complex less that of the reactants apart. It's negative where the gas binds, before it reacts. Only places near the reacting sites were searched.", "eV": {"r²SCAN+rVV10": -0.09, "CCSD(T) on a cluster": -0.09, "HSE06-D3(BJ)": -0.09, "rev-vdW-DF2": -0.08, "RPBE": 0.02, "ωB97M-V on a cluster": -0.09}, "agreement": "The slab's 3 methods with dispersion agree on the sign, and span 0.01 eV.", "zero_point_term_to_add_eV": {"r²SCAN+rVV10": 0.06}}, {"quantity": "reaction energy", "definition": "The energy of the path's end less that of the reactants apart. It's negative where the step releases energy. The product is the minimum in which this path ends, and may not be the lowest.", "eV": {"r²SCAN+rVV10": 1.01, "CCSD(T) on a cluster": 1.11, "HSE06-D3(BJ)": 0.97, "rev-vdW-DF2": 0.99, "RPBE": 1.23, "ωB97M-V on a cluster": 1.0}, "agreement": "The slab's 3 methods with dispersion agree on the sign, and span 0.04 eV, or 4% of r²SCAN+rVV10's value. RPBE, without dispersion, has the same sign as r²SCAN+rVV10.", "zero_point_term_to_add_eV": {"r²SCAN+rVV10": 0.24}}, {"quantity": "reaction energy to the lowest product found", "definition": "The same equation's energy, to the lowest product of a separate search over sites and conformers, which a learned potential proposed and DFT relaxed. No path to that product was calculated. This case's series take this value. Its route or site: directly. In it O77 is bonded to H147 and Si70; Si85 is bonded to H146, F144, O78 and F145; H146 is bonded to Si85; H147 is bonded to O77.", "eV": {"r²SCAN+rVV10": 0.9, "HSE06-D3(BJ)": 0.82, "rev-vdW-DF2": 0.84, "RPBE": 1.07}, "agreement": "The slab's 3 methods with dispersion agree on the sign, and span 0.08 eV, or 9% of r²SCAN+rVV10's value. RPBE, without dispersion, has the same sign as r²SCAN+rVV10."}], "rate_constants": {"about": "log₁₀ of rates in s⁻¹ over one saddle at one site, by harmonic transition-state theory. Each takes its method's energies, and r²SCAN+rVV10's quantum vibrations of the atoms that the zero-point terms cover, with those under 50 cm⁻¹ raised to that. The spread is that of the methods with dispersion. It isn't the whole error, since tunnelling, other paths, anharmonic motion and the other atoms' entropy are left out. None is given where a barrier is too low for the theory, or from a molecule that the method binds by under 3kT. They haven't been checked against measurements, and aren't rates of growth or etching.", "tables": [{"of": "From the gas over the saddle. It's for a free site and an ideal gas at 1 Torr, and holds while adsorbed molecules mostly desorb again. None is given where they would mostly fill the site.", "rates": [{"celsius": 25, "log10_per_second": {"r²SCAN+rVV10": -37.7, "CCSD(T) on a cluster": -42.7, "HSE06-D3(BJ)": -37.8, "rev-vdW-DF2": -36.7, "RPBE": -40.5, "ωB97M-V on a cluster": -40.3}, "spread_in_decades": 6.0}, {"celsius": 250, "log10_per_second": {"r²SCAN+rVV10": -19.8, "CCSD(T) on a cluster": -22.7, "HSE06-D3(BJ)": -19.9, "rev-vdW-DF2": -19.3, "RPBE": -21.4, "ωB97M-V on a cluster": -21.3}, "spread_in_decades": 3.4}, {"celsius": 600, "log10_per_second": {"r²SCAN+rVV10": -10.3, "CCSD(T) on a cluster": -12.0, "HSE06-D3(BJ)": -10.4, "rev-vdW-DF2": -10.0, "RPBE": -11.3, "ωB97M-V on a cluster": -11.2}, "spread_in_decades": 2.0}]}, {"of": "Backwards from the path's end over the saddle.", "rates": [{"celsius": 25, "log10_per_second": {"r²SCAN+rVV10": -8.8, "CCSD(T) on a cluster": -12.3, "HSE06-D3(BJ)": -9.6, "rev-vdW-DF2": -8.3, "RPBE": -8.0, "ωB97M-V on a cluster": -11.7}, "spread_in_decades": 4.0}, {"celsius": 250, "log10_per_second": {"r²SCAN+rVV10": 0.5, "CCSD(T) on a cluster": -1.5, "HSE06-D3(BJ)": 0.0, "rev-vdW-DF2": 0.8, "RPBE": 0.9, "ωB97M-V on a cluster": -1.1}, "spread_in_decades": 2.3}, {"celsius": 600, "log10_per_second": {"r²SCAN+rVV10": 5.4, "CCSD(T) on a cluster": 4.3, "HSE06-D3(BJ)": 5.2, "rev-vdW-DF2": 5.6, "RPBE": 5.7, "ωB97M-V on a cluster": 4.5}, "spread_in_decades": 1.3}]}]}, "states": {"about": "All of these are r²SCAN+rVV10's, unless a key names another method. An atom's number is its place in the cell, and a bonded neighbour is any atom within about 1.3 times the sum of the covalent radii, which at a saddle can be a mere contact. Energies count from the surface before the step, with any arriving gas far away. An imaginary wavenumber is from DFT's curvature along a direction that the optimiser's model gave, so its size is roughly a lower limit. Stiff vibrations are the harmonic ones above 1300 cm⁻¹, of the atoms around the reacting bonds alone. A slab's gap and edges are those of the whole thin slab at its k-points, surface states and underside included, so they aren't the material's own. Where a molecule has no bound empty level, its LUMO is a state of its box. The dipole is the whole cell's, and is positive where its positive end is on top. Bader's charges are from VASP's smooth valence density, in basins that critic2 found, and in tests lay up to 0.23 e from those of our DFT code (about 6% of Si's, and 10% of H's). ", "in_order": [{"state": "the surface before the step", "is": "a minimum", "lengths_Å": {"Si85–O77": 1.6}, "bonded_neighbours_Å": {"O77": "Si85 1.60, Si70 1.63", "Si85": "F145 1.58, F144 1.58, O77 1.60, O78 1.60"}, "bader_charges_e": {"O77": -1.62, "Si85": 3.27}, "gap_eV": {"r²SCAN+rVV10": 6.22, "HSE06-D3(BJ)": 7.41}, "band_edges_from_the_vacuum_eV": {"r²SCAN+rVV10": {"highest_filled": -8.17, "lowest_empty": -1.95}, "HSE06-D3(BJ)": {"highest_filled": -9.11, "lowest_empty": -1.7}}, "dipole_e_Å": -0.09, "angles_deg": {"Si85–O77–Si70": 141}}, {"state": "the arriving gas", "is": "a molecule of H₂", "lengths_Å": {"H146–H147": 0.74}, "stiff_vibrations_per_cm": [4388], "bonded_neighbours_Å": {"H146": "H147 0.74", "H147": "H146 0.74"}, "bader_charges_e": {"H146": 0.0, "H147": 0.0}, "homo_lumo_gap_eV": {"r²SCAN+rVV10": 10.86, "HSE06-D3(BJ)": 11.46}}, {"state": "the adsorbed complex", "is": "a minimum off the path, the lowest that was found with the gas whole, which may lie at another site", "energy_eV": -0.09, "lengths_Å": {"H146–H147": 0.75, "H147–H138": 2.34, "H146–H138": 2.39}, "stiff_vibrations_per_cm": [4341], "bonded_neighbours_Å": {"H138": "O132 0.96", "H146": "H147 0.75", "H147": "H146 0.75"}, "bader_charges_e": {"H138": 0.69, "H146": 0.01, "H147": 0.0, "sum over the atoms from the gas": 0.01}, "gap_eV": {"r²SCAN+rVV10": 6.23, "HSE06-D3(BJ)": 7.43}, "dipole_e_Å": -0.08}, {"state": "the path's start", "is": "a minimum", "energy_eV": 0.55, "lengths_Å": {"Si85–H146": 2.5, "O77–H147": 2.42, "H146–H147": 0.74, "Si85–O77": 1.6}}, {"state": "the saddle", "is": "a saddle", "energy_eV": 2.41, "lengths_Å": {"Si85–H146": 1.66, "O77–H147": 1.26, "H146–H147": 1.0, "Si85–O77": 1.82}, "angles_deg": {"H147–H146–Si85": 79, "O77–Si85–H146": 75, "H146–H147–O77": 139, "Si85–O77–H147": 67}, "imaginary_wavenumber_per_cm": 1205, "stiff_vibrations_per_cm": [1827, 2017], "bonded_neighbours_Å": {"O77": "H147 1.26, Si70 1.65, Si85 1.82", "Si85": "F145 1.59, F144 1.62, O78 1.61, O77 1.82, H146 1.66, H147 1.77", "H146": "Si85 1.66", "H147": "O77 1.26, Si85 1.77"}, "bader_charges_e": {"O77": -1.52, "Si85": 3.23, "H146": -0.5, "H147": 0.46, "sum over the atoms from the gas": -0.04}, "gap_eV": {"r²SCAN+rVV10": 6.32, "HSE06-D3(BJ)": 7.51}, "dipole_e_Å": -0.04}, {"state": "the path's end", "is": "a minimum", "energy_eV": 1.01, "lengths_Å": {"Si85–H146": 1.46, "O77–H147": 0.97, "H146–H147": 2.38, "Si85–O77": 2.47}, "stiff_vibrations_per_cm": [2339, 3661], "bonded_neighbours_Å": {"O77": "H147 0.97, Si70 1.64", "Si85": "H146 1.46, F145 1.58, F144 1.62, O78 1.60", "H146": "Si85 1.46", "H147": "O77 0.97"}, "bader_charges_e": {"O77": -1.47, "Si85": 3.12, "H146": -0.63, "H147": 0.67, "sum over the atoms from the gas": 0.04}, "gap_eV": {"r²SCAN+rVV10": 6.29, "HSE06-D3(BJ)": 7.48}, "dipole_e_Å": -0.01}]}, "structures": {"about": "Positions in Å of the reacting groups and the atoms that hold them, with the vacuum along +z. The minima and saddles are r²SCAN+rVV10's. The slab is periodic in its plane, so two bonded atoms may be printed a cell apart.", "the path's start": "Si70 -5.94 8.95 12.52; O77 -4.82 9.99 13.08; O78 -2.63 11.28 13.76; Si85 -3.75 10.23 14.24; F144 -4.37 10.70 15.61; F145 -2.96 8.92 14.64; H146 -4.82 12.46 13.85; H147 -5.45 12.12 14.04", "the saddle": "Si70 -5.97 9.03 12.54; O77 -5.06 10.26 13.14; O78 -2.68 11.15 13.67; Si85 -3.81 10.33 14.46; F144 -3.29 10.51 15.99; F145 -3.59 8.75 14.42; H146 -5.07 11.27 15.00; H147 -5.44 10.95 14.12", "the path's end": "Si70 -6.02 9.06 12.52; O77 -5.20 10.39 13.04; O78 -2.64 11.13 13.75; Si85 -3.49 10.31 14.82; F144 -2.48 10.19 16.08; F145 -3.64 8.79 14.42; H146 -4.66 10.94 15.42; H147 -5.82 11.08 13.34"}, "notes_on_the_results": {"doubts": ["The path's start lies 0.64 eV above the adsorbed complex. No path up to it was converged, so a higher saddle may lie there.", "Another proposed path, which might be lower, came to nothing in DFT. It reacted in another way first."]}, "run_times": ["search for the lowest product with the learned potential PET-MAD and D3(BJ) (147 atoms): 517 s on 16 vCPUs (Intel Xeon).", "search for the step's paths with the learned potential PET-MAD and D3(BJ) (147 atoms): 5,348 s on 16 vCPUs (AMD EPYC).", "starts for a second search with the learned potential PET-MAD and D3(BJ) (147 atoms): 625 s on 8 vCPUs (AMD EPYC).", "searches for saddles and their ends with a learned potential, and not DFT (147 atoms): 41 s on one shared H100.", "single points on a second search's paths with the learned potential PET-MAD and D3(BJ) (147 atoms): 135 s on 4 vCPUs (AMD EPYC).", "first guesses at the step's saddles with the learned potential PET-MAD and D3(BJ) (147 atoms): 669 s on 16 vCPUs (AMD EPYC).", "relaxations with a learned potential, and not DFT (147 atoms): 38 s on one shared H100.", "checks of the proposed structures with the learned potential PET-MAD and D3(BJ) (147 atoms): 25 s on 8 vCPUs (AMD EPYC).", "single points of a molecule or a capped cluster in HSE06-D3(BJ), ωB97M-V, r²SCAN+rVV10, in a triple-zeta basis, in PySCF, 5 runs (2 to 12 atoms): 5 to 82 s each on 8 vCPUs (AMD EPYC, Intel Xeon).", "CCSD(T) of a molecule or a capped cluster in a triple-zeta basis, with MP2 in a quadruple-zeta one, in PySCF, 5 runs (2 to 12 atoms): 5 to 156 s each on 8 vCPUs (AMD EPYC)."]}